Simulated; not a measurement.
{"formula": "Ca2CuO3", "space_group": "Immm", "property": "the elastic constants, and the bulk, shear and Young's moduli, in HSE06", "method": {"name": "small strains in HSE06, starting from the crystal as relaxed in HSE06", "program": "dft", "run_in": "HSE06", "as_run": ["The DFT code strained the relaxed crystal in HSE06. Its stresses aren't corrected for its coarse k-mesh, since we make no such correction for a magnetic insulator."], "by_quantity": ["bulk modulus: HSE06, Hill's mean"], "in_general": "The crystal is relaxed in HSE06, with D3 dispersion if its ground state is in HSE06+D3 or has layers, chains or molecules, and strained slightly along each independent direction, in its magnetic order. Each cell's atoms are relaxed on a coarse k-mesh, and r²SCAN's change of stress on a fine one corrects for that, except in magnetic, correlated or nearly gapless insulators. The moduli are Hill's means at 0 K. The DFT code relaxes the crystal and each strained cell's atoms, and gives the stresses. Our own scripts combine them and fit the constants."}, "notes": ["The DFT code strained the relaxed crystal in HSE06. Its stresses aren't corrected for its coarse k-mesh, since we make no such correction for a magnetic insulator."], "structure": {"cell": {"a": 3.256, "b": 3.771, "c": 12.208}, "sites": [["Ca", "4i", 0, 0, 0.3493], ["Cu", "2a", 0, 0, 0], ["O", "2d", 0.5, 0, 0.5], ["O", "4i", 0, 0, 0.1604]], "relaxed_in": "HSE06", "starting_structure": "a measured one from the Crystallography Open Database"}, "values": {"bulk_modulus_in_HSE06_in_GPa": 122, "shear_modulus_in_HSE06_in_GPa": 69, "Young's_modulus_in_HSE06_in_GPa": 174}, "notes_on_the_results": {"notes": ["Elastic constants in GPa (atoms relaxed under strains of about 1%, x along a and y in the plane of a and b, averaged over magnetic domains): C₁₁ = 191, C₁₂ = 34.3, C₁₃ = 44.9, C₂₂ = 281, C₂₃ = 124, C₃₃ = 266, C₄₄ = 118, C₅₅ = 43.8, C₆₆ = 38.8.", "A polycrystal, by Hill's mean: bulk modulus 122 GPa, shear modulus 68.8 GPa, Young's modulus 174 GPa, Poisson's ratio 0.26."]}, "run_times": {"this_calculation": ["HSE06 relaxation in a fixed cell for the elastic constants, 9 runs (12 atoms, 36 k-points, spin-polarised): from 14 s (2 steps) to 33 s (4 steps) on 16 vCPUs (AMD EPYC), summing to 3.1 min."]}}